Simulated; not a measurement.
{"formula": "SiP2O7", "space_group": "Pa-3", "property": "the optical frequencies, with the atoms that move in each", "method": {"name": "lattice dynamics at Γ, starting from the crystal as relaxed in PBE", "program": "our DFT code", "run_in": "PBE", "as_run": ["Our DFT code calculated the vibrations at Γ by perturbation theory in PBE, for the relaxed crystal."], "in_general": "The harmonic frequencies at the zone centre of the primitive cell are calculated in the ground state's own method and magnetic order, for a metal or an insulator. They leave out the longitudinal shift, anharmonicity and the rest of the zone, so they can't show that a crystal is stable. Against 15 or more crystals' measurements, r²SCAN's and HSE06's highest frequency was typically 2 or 3% off, more if soft. Our DFT code gives the force constants, or VASP the forces on displaced atoms, from which our own scripts take them. The scripts impose the crystal's symmetry and the acoustic sum rule, and find the modes.", "caveats": ["This is the small average cell, with straight P–O–P links. The real cubic crystal has a cell 27 times as large, in which most are bent."]}, "notes": ["Our DFT code calculated the vibrations at Γ by perturbation theory in PBE, for the relaxed crystal."], "structure": {"cell": {"a": 7.741}, "sites": [["Si", "4a", 0, 0, 0], ["P", "8c", 0.3808, 0.3808, 0.3808], ["O", "4b", 0.5, 0.5, 0.5], ["O", "24d", 0.061, 0.6947, 0.3977]], "relaxed_in": "PBE", "starting_structure": "a calculated one from the Materials Project"}, "values": {"lowest_optical_vibration_at_Γ_in_cm⁻¹": 89, "highest_vibration_at_Γ_without_the_longitudinal_shift_in_cm⁻¹": 1305}, "notes_on_the_results": {"notes": ["Optical vibrations at Γ in cm⁻¹, each with the element that has the largest share of its kinetic energy: 89 (×2, 85% O), 97 (×3, 99% O), 107 (×3, 86% O), 111 (75% O), 129 (×3, 92% O), 179 (70% O), 196 (×3, 72% O), 216 (×3, 94% O), 228 (×2, 86% O), 238 (92% O), 238 (×2, 64% O), 254 (×3, 80% O), 259 (×3, 90% O), 311 (×3, 57% O), 347 (×3, 84% O), 352 (×3, 49% O), 361 (×3, 90% O), 364 (97% O), 375 (×2, 61% O), 376 (×2, 93% O), 384 (×3, 88% O), 409 (×3, 87% O), 411 (×3, 55% O), 411 (49% O), 412 (×2, 91% O), 417 (×3, 82% O), 418 (×3, 67% O), 523 (×2, 58% O), 538 (×3, 68% O), 551 (×3, 50% O), 581 (52% Si), 599 (×3, 50% Si), 620 (×3, 41% Si), 630 (×2, 40% Si), 647 (×3, 40% O), 676 (80% P), 693 (×3, 73% P), 1001 (82% O), 1002 (×3, 80% O), 1089 (×2, 63% O), 1092 (×3, 62% O), 1141 (×3, 87% O), 1146 (×3, 81% O), 1150 (×3, 78% O), 1151 (96% O), 1153 (×2, 64% O), 1164 (×3, 65% O), 1201 (91% O), 1305 (×3, 69% O). In a polar crystal these are the transverse frequencies.", "Each element's frequency in cm⁻¹, if one of its atoms moved in every primitive cell, all in step, with the other atoms held, as a root mean square over sites and directions: Si 504, P 740 and O 648. The root mean square of all the frequencies at Γ, with the three acoustic ones as zero, is 655 cm⁻¹."]}, "run_times": {"this_calculation": ["Our DFT code, PBE DFPT Γ-point phonons with their ground state (40 atoms, 3×3×3 k-mesh): 3.9 min on 16 vCPUs (Intel Xeon)."]}}